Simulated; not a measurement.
{"series": "Cu (in place of Ir) paired with another guest in Ir", "what_changes": "the other guest", "about": "These values are gathered from the members' own records, and the series may have further members that aren't given here. A pair of members is compared in the methods that have both. The methods disagree on it if two put it in opposite orders, each by more than any stated margin, and it's otherwise too close to tell if one is within that margin. Signs are counted likewise. A percentage is null where the mean size is within the margin. Agreement between methods doesn't show that they're right.", "quantities": [{"quantity": "the greatest binding energy among the forms calculated, positive where the two attract, in eV", "methods_and_checks": ["Plane-wave PAW DFT in VASP 6.6.1, at 0 K and with no zero-point energy, in one periodic supercell of the ideal crystal. The learned potential PET-MAD proposed starts, and r²SCAN relaxed them. PBEsol and RPBE are single points on those structures, scaled to each one's own volume, and might themselves prefer others. All three share r²SCAN's corrections for a denser k-mesh and for elastic images. Against five measured pairs of substitutional metals in Cu and Ag, r²SCAN's mean error is 0.03 eV (29%), and it missed our mark on their differences, so close members may be out of order. It binds six measured pairs with interstitial guests in Nb and Ta 8 to 80% too weakly, which met our mark for two interstitials, and missed it for an interstitial with a substitutional guest. Compounds haven't been checked. In three tests in Al and Cu, a larger cell moved r²SCAN's values by 0.001 to 0.08 eV (2 to 60%)."], "members": [{"member": "C (between the sites)", "note": "r²SCAN's are 2.04 Å apart.", "r²SCAN": 0.429, "PBEsol": 0.389, "RPBE": 0.342}, {"member": "N (between the sites)", "note": "r²SCAN's are 1.83 Å apart.", "r²SCAN": 0.257, "PBEsol": 0.281, "RPBE": 0.179}, {"member": "O (off-centre in a vacancy of Ir)", "note": "r²SCAN's are 1.92 Å apart. Its own record lists doubts.", "r²SCAN": 0.229, "PBEsol": 0.221, "RPBE": 0.2}], "agreement": {"margin": 0.02, "all methods": {"on_each_member's_sign": {"agree": 3, "disagree": 0}, "on_each_pair's_order": {"agree": 2, "disagree": 1}}, "PBEsol against r²SCAN": {"on_each_member's_sign": {"agree": 3, "disagree": 0}, "on_each_pair's_order": {"agree": 3, "disagree": 0}, "mean_difference": -0.008, "mean_absolute_difference_as_percent_of_the_mean_size": 7.9, "mean_absolute_difference_in_changes_between_members_as_percent_of_their_mean_size": 32.0}, "RPBE against r²SCAN": {"on_each_member's_sign": {"agree": 3, "disagree": 0}, "on_each_pair's_order": {"agree": 2, "disagree": 1}, "mean_difference": -0.0647, "mean_absolute_difference_as_percent_of_the_mean_size": 21.2, "mean_absolute_difference_in_changes_between_members_as_percent_of_their_mean_size": 29.0}}}, {"quantity": "the binding energy of the closest form calculated (r²SCAN's lowest of any within 0.15 Å of the least distance), positive where the two attract, in eV", "methods_and_checks": ["Plane-wave PAW DFT in VASP 6.6.1, at 0 K and with no zero-point energy, in one periodic supercell of the ideal crystal. The learned potential PET-MAD proposed starts, and r²SCAN relaxed them. PBEsol and RPBE are single points on those structures, scaled to each one's own volume, and might themselves prefer others. All three share r²SCAN's corrections for a denser k-mesh and for elastic images. Against five measured pairs of substitutional metals in Cu and Ag, r²SCAN's mean error is 0.03 eV (29%), and it missed our mark on their differences, so close members may be out of order. It binds six measured pairs with interstitial guests in Nb and Ta 8 to 80% too weakly, which met our mark for two interstitials, and missed it for an interstitial with a substitutional guest. Compounds haven't been checked. In three tests in Al and Cu, a larger cell moved r²SCAN's values by 0.001 to 0.08 eV (2 to 60%)."], "members": [{"member": "C (between the sites)", "note": "r²SCAN's are 2.04 Å apart.", "r²SCAN": 0.429, "PBEsol": 0.389, "RPBE": 0.342}, {"member": "N (between the sites)", "note": "r²SCAN's are 1.83 Å apart.", "r²SCAN": 0.257, "PBEsol": 0.281, "RPBE": 0.179}, {"member": "O (off-centre in a vacancy of Ir)", "note": "r²SCAN's are 1.92 Å apart. Its own record lists doubts.", "r²SCAN": 0.229, "PBEsol": 0.221, "RPBE": 0.2}], "agreement": {"margin": 0.02, "all methods": {"on_each_member's_sign": {"agree": 3, "disagree": 0}, "on_each_pair's_order": {"agree": 2, "disagree": 1}}, "PBEsol against r²SCAN": {"on_each_member's_sign": {"agree": 3, "disagree": 0}, "on_each_pair's_order": {"agree": 3, "disagree": 0}, "mean_difference": -0.008, "mean_absolute_difference_as_percent_of_the_mean_size": 7.9, "mean_absolute_difference_in_changes_between_members_as_percent_of_their_mean_size": 32.0}, "RPBE against r²SCAN": {"on_each_member's_sign": {"agree": 3, "disagree": 0}, "on_each_pair's_order": {"agree": 2, "disagree": 1}, "mean_difference": -0.0647, "mean_absolute_difference_as_percent_of_the_mean_size": 21.2, "mean_absolute_difference_in_changes_between_members_as_percent_of_their_mean_size": 29.0}}}]}